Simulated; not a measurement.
{"property": "XPS core-level shifts at a defect", "host": "4H-SiC", "formula": "SiC", "space_group": "P6_3mc", "defect": "Al on a site of Si next to an interstitial C", "symbol": "Al_Si–C_i(+1)", "charge": 1, "series": ["Core-level shifts of Al in 4H-SiC", "Core-level shifts of the host's atoms around a guest on a site of Si next to an interstitial C in 4H-SiC"], "method": "Every value is calculated by DFT, and not measured, in the plane-wave PAW program VASP 6.6.1. The cell has 160 sites, on a lattice from r²SCAN in our DFT code, with one mean-value k-point, a cutoff of 410 eV and the PAW files Al_GW, C and Si_GW. The start is the lowest state of this charge in an earlier search of many sites, shapes and spins, in r²SCAN and HSE06. Its relaxation is in the meta-GGA r²SCAN, as a closed shell. That state's bonds, charges and core levels are used to choose at most three atoms, within 5.5 Å of the defect. On that structure, r²SCAN, the screened hybrid HSE06 and the GGA PBEsol give each one's binding energy as the difference of two total energies (ΔSCF), without and with a whole core hole. Its electron leaves the cell, the valence electrons relax, and the atoms and the other core electrons are held. The hole has no spin, and there is no spin–orbit coupling. Such an energy holds a constant of the PAW file, so only its shift is given, from a reference in the same supercell. Our own code aligns each cell with the perfect one by its far atoms' core levels, and takes out the potential of a charged defect's images, as Kumagai and Oba's point charges (Phys. Rev. B 89, 195205) in the crystal's calculated static permittivity. Bader charges are from critic2, with the smooth valence density summed in the whole density's basins, so they can differ from all-electron ones. The warm-ups start from neutral atoms' density, which in a charged cell draws a harmless warning from VASP's mixer (BRMIX).", "definitions": "A positive shift is to a higher binding energy. It's that between two peaks of one sample, with one Fermi level, in the limit of few defects. A defect that moves the Fermi level also moves all the peaks together, which isn't counted. A charged defect's own potential is counted, with no screening by free carriers or by a nearby defect of the other sign. The initial-state part is from the Kohn–Sham core level in the ground state, and the screening part is the rest, which is negative where the electrons screen the hole better than at the reference. The final state is the one that an SCF with a closed shell reached, and there are no satellites, widths or intensities. Few atoms lie beside a dilute defect, so a shift doesn't show that its peak could be seen. A small v is a vacancy.", "lab_check": "This method missed its lab check, whose mark was a mean miss of 25%. On 36 shifts of a host's atom with one or two known bonds changed, r²SCAN's mean miss was 0.63 eV, or 56% of the measured shifts' mean size (59% in HSE06 and 52% in PBEsol). Of the 34 that were measured at 0.3 eV or more, it gave 33 the right sign and 1 almost no shift, but it gave the smaller shift of Si–H in silicon the wrong sign. All are lines of O, C, Si, Ge or As, so no metal's line was checked, and none was measured at a lone defect in a bulk crystal. They are of the same bond at a surface, at an interface or in a film, where its strain, screening and charge differ. Our shift was too large in 13 of the 14 where our defect was charged (mostly O–H), and too small in 15 of the 22 where it was neutral. On 6 shifts between two forms of a guest, mostly in heavily doped or implanted samples, r²SCAN's mean miss was 2.55 eV (89%), with every sign right. Most of that miss is from two shifts in SiO₂ between forms of opposite charge, which it made about 2.5 times too large.", "known_error": "In our tests in r²SCAN, a cell about twice as large moved 35 shifts at 16 charged defects by a mean 0.02 eV (1.5% of their mean size) and at most 0.08, and 12 shifts at 6 neutral ones by a mean 0.04 eV (6%) and at most 0.15, at a deep defect in silicon. A cutoff of 600 eV with harder PAW files for the light elements moved 20 shifts by a mean 0.01 eV (0.7%). Like atoms' core levels in the perfect cells differ by up to 0.04 eV, and mostly by under 0.01, so a shift of under 0.1 eV means little. Searching 61 defects again, with three times the random moves, found a lower state at 7 of their 183 stable charges (4%).", "notes": ["In our tests on a few gas molecules, the frozen core of this PAW file for Al put two Al 2p shifts a mean 0.15 eV (12%) off all-electron ΔSCF's in PySCF.", "In our tests on a few gas molecules, the frozen core of this PAW file for Si made Si 2p shifts about 10% larger than all-electron ΔSCF's in PySCF with bonds to F or Cl, and about 20% with bonds to O."], "lines": [{"line": "Al 2p", "atom": "Al2", "which": "the defect's own Al", "neighbours_in_r²SCAN": "5 C at 1.93 to 2.46 Å", "against": "the line of Al_Si(-1) in the same crystal", "shift_eV": {"r²SCAN": 1.44, "HSE06": 1.48, "PBEsol": 1.38}, "agreement_between_methods": "The three methods agree on the sign. They span 0.10 eV, or 7% of their mean size.", "parts_in_r²SCAN_eV": {"initial_state": 1.44, "screening": 0.0}, "alignment_and_images_included_in_r²SCAN_eV": 0.71, "reference_sites_in_r²SCAN": [{"neighbours": "4 C at 1.97 to 1.98 Å", "Bader_charge_e": 2.29}]}, {"line": "C 1s", "atom": "C1", "which": "part of the defect itself, on no site of C's own or sharing one", "neighbours_in_r²SCAN": "1 C at 1.25 Å, 1 Si at 1.81 Å and 1 Al at 2.04 Å", "against": "the mean line of C's sites in the perfect crystal", "note": "With the hole the lowest empty level lies only 0.18 eV in r²SCAN and 0.15 eV in PBEsol above the highest filled one, at this k-point, and the far atoms feel only part of the charge that they do of a hole in the perfect crystal (57% in r²SCAN and 53% in PBEsol). So some charge may have fallen towards that hole, or another final state may lie close by, and this shift is less sure.", "shift_eV": {"r²SCAN": 1.88, "HSE06": 2.26, "PBEsol": 1.64}, "agreement_between_methods": "The three methods agree on the sign. They span 0.62 eV, or 32% of their mean size.", "parts_in_r²SCAN_eV": {"initial_state": 2.34, "screening": -0.46}, "alignment_and_images_included_in_r²SCAN_eV": 0.36, "reference_sites_in_r²SCAN": [{"share": 0.5, "neighbours": "4 Si at 1.88 to 1.90 Å", "Bader_charge_e": -2.73, "shift_from_the_mean_eV": -0.03}, {"share": 0.5, "neighbours": "4 Si at 1.89 Å", "Bader_charge_e": -2.73, "shift_from_the_mean_eV": 0.03}]}, {"line": "Si 2p", "atom": "Si8", "which": "of the Si at and around the defect, the one with the largest initial-state shift, which is on or near a site of its own, 2.6 Å from the nearest part of the defect", "neighbours_in_r²SCAN": "4 C at 1.84 to 1.88 Å", "against": "the line of Si on the same kind of site in the perfect crystal", "shift_eV": {"r²SCAN": 0.83, "HSE06": 0.9, "PBEsol": 0.76}, "shift_from_the_mean_line_of_all_its_sites_eV": {"r²SCAN": 0.85, "HSE06": 0.92, "PBEsol": 0.78}, "agreement_between_methods": "The three methods agree on the sign. They span 0.14 eV, or 17% of their mean size.", "parts_in_r²SCAN_eV": {"initial_state": 0.86, "screening": -0.03}, "alignment_and_images_included_in_r²SCAN_eV": 0.34, "reference_sites_in_r²SCAN": [{"share": 0.5, "neighbours": "4 C at 1.88 to 1.89 Å", "Bader_charge_e": 2.74, "shift_from_the_mean_eV": -0.02}, {"is_this_atom's": true, "share": 0.5, "neighbours": "4 C at 1.89 to 1.90 Å", "Bader_charge_e": 2.73, "shift_from_the_mean_eV": 0.02}]}], "structure_in_r²SCAN": {"shape": "One Al lies on a 4-fold site of Si, with 5 C at 1.93 to 2.46 Å. One C lies 0.68 Å from a 4-fold site of C, with 1 C at 1.25 Å, 1 Si at 1.81 Å and 1 Al at 2.04 Å. Those two atoms are 2.04 Å apart. Of the host's other atoms, these have drawn apart: Si–C from 1.89 to 2.76 Å. The site of Si that holds Al is of kind 2 of 2, which has 4 C at 1.89 to 1.90 Å in the perfect crystal. The site of C that holds C and C is of kind 2 of 2, which has 4 Si at 1.89 Å in the perfect crystal.", "largest_force_eV_per_Å": 0.03, "triplet_above_the_closed_shell_at_this_structure_and_k_point_eV": 1.95, "nearest_and_most_shifted_atoms": {"columns": "atom, x, y and z (Å from the defect's middle), and initial-state shift (eV; Al 2p, C 1s and Si 2p) from its own site in the perfect crystal, or for one of the defect's own atoms from its reference", "rows": ["C1 -0.701 -0.402 -0.618 +2.34", "Al2 0.702 0.403 0.618 +1.44", "C3 -1.409 -0.822 0.328 +2.06", "Si4 -0.999 -0.575 -2.394 +0.70", "C5 2.110 -0.678 -0.131 -0.13", "C6 0.470 2.163 -0.133 -0.13", "C7 0.453 0.258 2.536 -0.01", "Si8 -2.823 0.355 0.692 +0.86", "Si9 -1.099 -2.630 0.695 +0.84", "C10 0.539 -1.537 -2.693 +0.46", "C11 -1.061 1.237 -2.696 +0.44", "Si12 2.014 2.969 0.533 +0.19", "Si13 3.581 0.254 0.535 +0.19", "C14 -2.593 -1.498 -2.630 +0.61", "Si15 0.464 2.044 3.090 +0.21", "Si16 2.004 -0.625 3.091 +0.20", "C17 -2.603 2.031 -0.080 +0.64", "C18 0.462 -3.275 -0.079 +0.63"]}, "references": {"Al_Si(-1)": "One Al lies on a 4-fold site of Si, with 4 C at 1.97 to 1.98 Å. The site of Si that holds Al is of kind 2 of 2, which has 4 C at 1.89 to 1.90 Å in the perfect crystal."}, "primitive_cell_Å": ["3.0779 0.0000 0.0000", "-1.5390 2.6655 0.0000", "0.0000 0.0000 10.0772"], "supercell_matrix": [[0, 4, 0], [2, -1, -1], [-5, -2, 0]], "nearest_image_Å": 12.3}, "run_times": ["r²SCAN relaxation in VASP, with core levels and a triplet's single point, 2 runs (160 to 161 atoms): 237 to 592 s each on 16 vCPUs (AMD EPYC, Intel Xeon).", "r²SCAN relaxation of the perfect cell in VASP, with core levels and Bader charges (160 atoms): 369 s on 16 vCPUs (AMD EPYC).", "r²SCAN single point in VASP, and its Bader charges in critic2, 3 runs (160 to 161 atoms): 195 to 369 s each on 16 vCPUs (AMD EPYC, Intel Xeon).", "r²SCAN single points without a core hole and with each, in VASP, from a semilocal warm-up, 4 runs (160 to 161 atoms): 347 to 752 s each on 16 vCPUs (AMD EPYC, Intel Xeon).", "HSE06 single point without a core hole, in VASP, from a semilocal warm-up, 3 runs (160 to 161 atoms): 651 to 800 s each on 16 vCPUs (AMD EPYC).", "HSE06 single point with a core hole, in VASP, from a semilocal warm-up, 8 runs (160 to 161 atoms): 379 to 755 s each on 16 vCPUs (AMD EPYC, Intel Xeon).", "PBEsol single points without a core hole and with each, in VASP, from a semilocal warm-up, 4 runs (160 to 161 atoms): 165 to 249 s each on 16 vCPUs (AMD EPYC, Intel Xeon).", "PBEsol single point without a core hole, in VASP, from a semilocal warm-up (160 atoms): 72 s on 16 vCPUs (AMD EPYC)."]}